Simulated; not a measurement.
{"series": "On fluorinated rutile SnO₂(110), with 9.3 F per nm², one Sn atom takes one Br after another", "what_changes": "their number", "about": "These values are gathered from the members' own records, and the series may have further members that aren't given here. A pair of members is compared in the methods that have both. The methods disagree on it if two put it in opposite orders, each by more than any stated margin, and it's otherwise too close to tell if one is within that margin. Signs are counted likewise. A percentage is null where the mean size is within the margin. Agreement between methods doesn't show that they're right.", "quantities": [{"quantity": "the energy of the whole removal from this site, in eV", "methods_and_checks": ["A model of a step in thermal atomic layer etching. Materials and reagents are varied systematically, so this pair needn't be a known or workable etch. Each value is the energy of its equation's right side less the left, so a large positive one is a very unfavourable step. What isn't in square brackets is a gas. Each gas is the one written molecule, though some would condense or form dimers, as those of Al and Ga do strongly. Plane-wave PAW DFT, with no zero-point terms. Learned potentials proposed the structures, r²SCAN+rVV10 converged them, and any other method is a single point on those. RPBE has no dispersion term, so can put a state that dispersion binds, as it does a large adsorbed molecule, far too high. This sort missed our check against the temperatures at which chlorosilanes and TiCl₄ begin to etch fluoride powders, which tests only an order. Over 17 cases, the energy of an atom's whole removal from one flat face in r²SCAN+rVV10 put 28 of 38 like pairs (74%) in the measured order, where the mark was 75% and chance gives 50%. Those cases rest on seven slabs, and no other ligand or sort of surface was tested. With two or more ligands on the atom, one search alone can miss a far lower form. "], "members": [{"member": "1", "note": "[surface] + HBr → [vacancy] + SnF₃Br + HF. Its own record lists a doubt.", "r²SCAN+rVV10": 5.34, "HSE06-D3(BJ)": 5.03, "rev-vdW-DF2": 4.07, "RPBE": 2.08, "ωB97M-V": 5.35}, {"member": "2", "note": "[surface] + 2 HBr → [vacancy] + SnF₂Br₂ + 2 HF. Its own record lists a doubt.", "r²SCAN+rVV10": 4.79, "HSE06-D3(BJ)": 4.37, "rev-vdW-DF2": 3.52, "RPBE": 1.55, "ωB97M-V": 4.78}, {"member": "3", "note": "[surface] + 3 HBr → [vacancy] + SnFBr₃ + 3 HF. Its own record lists a doubt.", "r²SCAN+rVV10": 4.28, "HSE06-D3(BJ)": 3.74, "rev-vdW-DF2": 3.0, "RPBE": 1.06, "ωB97M-V": 4.25}, {"member": "4", "note": "[surface] + 4 HBr → [vacancy] + SnBr₄ + 4 HF. Its own record lists a doubt.", "r²SCAN+rVV10": 3.8, "HSE06-D3(BJ)": 3.11, "rev-vdW-DF2": 2.51, "RPBE": 0.61, "ωB97M-V": 3.74}], "agreement": {"margin": 0.03, "all methods but RPBE": {"on_each_member's_sign": {"agree": 4, "disagree": 0}, "on_each_pair's_order": {"agree": 6, "disagree": 0}}, "all methods": {"on_each_member's_sign": {"agree": 4, "disagree": 0}, "on_each_pair's_order": {"agree": 6, "disagree": 0}}, "HSE06-D3(BJ) against r²SCAN+rVV10": {"on_each_member's_sign": {"agree": 4, "disagree": 0}, "on_each_pair's_order": {"agree": 6, "disagree": 0}, "mean_difference": -0.49, "mean_absolute_difference_as_percent_of_the_mean_size": 10.8, "mean_absolute_difference_in_changes_between_members_as_percent_of_their_mean_size": 24.6}, "rev-vdW-DF2 against r²SCAN+rVV10": {"on_each_member's_sign": {"agree": 4, "disagree": 0}, "on_each_pair's_order": {"agree": 6, "disagree": 0}, "mean_difference": -1.28, "mean_absolute_difference_as_percent_of_the_mean_size": 28.1, "mean_absolute_difference_in_changes_between_members_as_percent_of_their_mean_size": 1.4}, "ωB97M-V against r²SCAN+rVV10": {"on_each_member's_sign": {"agree": 4, "disagree": 0}, "on_each_pair's_order": {"agree": 6, "disagree": 0}, "mean_difference": -0.0225, "mean_absolute_difference_as_percent_of_the_mean_size": 0.6, "mean_absolute_difference_in_changes_between_members_as_percent_of_their_mean_size": 4.5}, "RPBE against r²SCAN+rVV10": {"on_each_member's_sign": {"agree": 4, "disagree": 0}, "on_each_pair's_order": {"agree": 6, "disagree": 0}, "mean_difference": -3.23, "mean_absolute_difference_as_percent_of_the_mean_size": 70.9, "mean_absolute_difference_in_changes_between_members_as_percent_of_their_mean_size": 4.5}}}, {"quantity": "the energy of the whole removal from this site by that reagent, in eV", "methods_and_checks": ["A model of a step in thermal atomic layer etching. Materials and reagents are varied systematically, so this pair needn't be a known or workable etch. Each value is the energy of its equation's right side less the left, so a large positive one is a very unfavourable step. What isn't in square brackets is a gas. Each gas is the one written molecule, though some would condense or form dimers, as those of Al and Ga do strongly. Plane-wave PAW DFT, with no zero-point terms. Learned potentials proposed the structures, r²SCAN+rVV10 converged them, and any other method is a single point on those. RPBE has no dispersion term, so can put a state that dispersion binds, as it does a large adsorbed molecule, far too high. This sort missed our check against the temperatures at which chlorosilanes and TiCl₄ begin to etch fluoride powders, which tests only an order. Over 17 cases, the energy of an atom's whole removal from one flat face in r²SCAN+rVV10 put 28 of 38 like pairs (74%) in the measured order, where the mark was 75% and chance gives 50%. Those cases rest on seven slabs, and no other ligand or sort of surface was tested. With two or more ligands on the atom, one search alone can miss a far lower form. "], "members": [{"member": "1", "note": "[surface] + SiBr₄ → [vacancy] + SnF₃Br + SiFBr₃. Its own record lists a doubt.", "r²SCAN+rVV10": 4.79, "HSE06-D3(BJ)": 4.62, "rev-vdW-DF2": 3.59, "RPBE": 1.62, "ωB97M-V": 4.82}, {"member": "2", "note": "[surface] + 2 SiBr₄ → [vacancy] + SnF₂Br₂ + 2 SiFBr₃. Its own record lists a doubt.", "r²SCAN+rVV10": 3.69, "HSE06-D3(BJ)": 3.56, "rev-vdW-DF2": 2.56, "RPBE": 0.64, "ωB97M-V": 3.71}, {"member": "3", "note": "[surface] + 3 SiBr₄ → [vacancy] + SnFBr₃ + 3 SiFBr₃. Its own record lists a doubt.", "r²SCAN+rVV10": 2.63, "HSE06-D3(BJ)": 2.53, "rev-vdW-DF2": 1.56, "RPBE": -0.31, "ωB97M-V": 2.65}, {"member": "4", "note": "[surface] + 4 SiBr₄ → [vacancy] + SnBr₄ + 4 SiFBr₃. Its own record lists a doubt.", "r²SCAN+rVV10": 1.6, "HSE06-D3(BJ)": 1.5, "rev-vdW-DF2": 0.59, "RPBE": -1.22, "ωB97M-V": 1.6}], "agreement": {"margin": 0.03, "all methods but RPBE": {"on_each_member's_sign": {"agree": 4, "disagree": 0}, "on_each_pair's_order": {"agree": 6, "disagree": 0}}, "all methods": {"on_each_member's_sign": {"agree": 2, "disagree": 2}, "on_each_pair's_order": {"agree": 6, "disagree": 0}}, "HSE06-D3(BJ) against r²SCAN+rVV10": {"on_each_member's_sign": {"agree": 4, "disagree": 0}, "on_each_pair's_order": {"agree": 6, "disagree": 0}, "mean_difference": -0.125, "mean_absolute_difference_as_percent_of_the_mean_size": 3.9, "mean_absolute_difference_in_changes_between_members_as_percent_of_their_mean_size": 2.3}, "rev-vdW-DF2 against r²SCAN+rVV10": {"on_each_member's_sign": {"agree": 4, "disagree": 0}, "on_each_pair's_order": {"agree": 6, "disagree": 0}, "mean_difference": -1.1, "mean_absolute_difference_as_percent_of_the_mean_size": 34.7, "mean_absolute_difference_in_changes_between_members_as_percent_of_their_mean_size": 5.9}, "ωB97M-V against r²SCAN+rVV10": {"on_each_member's_sign": {"agree": 4, "disagree": 0}, "on_each_pair's_order": {"agree": 6, "disagree": 0}, "mean_difference": 0.0175, "mean_absolute_difference_as_percent_of_the_mean_size": 0.6, "mean_absolute_difference_in_changes_between_members_as_percent_of_their_mean_size": 0.8}, "RPBE against r²SCAN+rVV10": {"on_each_member's_sign": {"agree": 2, "disagree": 2}, "on_each_pair's_order": {"agree": 6, "disagree": 0}, "mean_difference": -3.0, "mean_absolute_difference_as_percent_of_the_mean_size": 94.3, "mean_absolute_difference_in_changes_between_members_as_percent_of_their_mean_size": 10.9}}}]}